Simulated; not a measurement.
{"formula": "Sm3Si2O6Cl5", "space_group": "C2/m", "property": "elastic stiffness", "method": {"name": "r²SCAN, from the stresses under strains of about 1% with the atoms relaxed, at 0 K", "program": "our DFT code", "known_error": "In our tests of r²SCAN on semiconductors and insulators without moments, the bulk modulus was typically 6% from the measured one (167 crystals), and the shear modulus 4%, mostly too high (57)."}, "notes": ["The constants are the independent ones, in Voigt's notation, with x along a and y in the plane of a and b.", "The first three moduli are a polycrystal's, as Hill's means of Reuss's and Voigt's bounds, and they give the sound speeds and the Debye temperature. The hydrostatic bulk modulus is a single crystal's, in the limit of zero pressure. The minimum conductivity is Cahill's estimate of what vibrations alone would carry in the same solid fully disordered, at high temperature, and isn't the crystal's.", "An elastically stable crystal can still have unstable vibrations.", "With 4f held in the core, any softening from those electrons' order or their response to a strain is left out. In our tests on 19 such crystals of trivalent lanthanides, eight of them elements, the bulk modulus was typically 4% from the measured one.", "The remaining notes are on the crystal's structure and ground state.", "Sm is calculated as trivalent, with its 4f electrons held in the core, so their moment and levels are left out. Its PAW file is pslibrary's, regenerated with an added f projector that was set by agreement with VASP.", "Sm's empty 4f level may really lie below the conduction band, and narrow the gap.", "The gap in r²SCAN is usually too narrow, unless a real 4f level lies inside it."], "values": {"bulk_modulus_GPa": 51.8, "shear_modulus_GPa": 28.0, "young_modulus_GPa": 71.1, "poisson_ratio": 0.27, "elastically_stable": true, "elastic_constants_GPa": {"C11": 130, "C12": 20.9, "C13": 49.4, "C22": 92.6, "C23": 5.3, "C33": 112, "C44": 14.0, "C55": 40.6, "C66": 17.0, "C15": -2.5, "C25": -3.2, "C35": -0.1, "C46": 0.7}, "density_g_per_cm3": 3.97, "hydrostatic_bulk_modulus_GPa": 49.7, "bulk_modulus_bounds_GPa": [49.7, 53.9], "shear_modulus_bounds_GPa": [24.4, 31.5], "universal_anisotropy_index": 1.5, "bulk_over_shear_modulus": 1.85, "young_moduli_along_x_y_z_GPa": [104, 89.0, 92.7], "linear_compressibilities_along_x_y_z_per_TPa": [3.53, 9.64, 6.94], "longitudinal_sound_speed_km_per_s": 4.74, "transverse_sound_speed_km_per_s": 2.65, "mean_sound_speed_km_per_s": 2.95, "debye_temperature_K": 322, "minimum_lattice_thermal_conductivity_W_per_m_K": 0.75}, "structure": {"cell": {"a": 10.64, "b": 10.579, "c": 11.913, "beta": 103.1}, "sites": [["Sm", "4e", 0.25, 0.25, 0], ["Sm", "8j", 0.1665, 0.248, 0.6687], ["Si", "8j", 0.036, 0.1445, 0.1419], ["O", "4g", 0, 0.1465, 0], ["O", "4i", 0.0464, 0, 0.1865], ["O", "8j", 0.086, 0.2155, 0.828], ["O", "8j", 0.1736, 0.2147, 0.1719], ["Cl", "4i", 0.2314, 0, 0.6684], ["Cl", "4i", 0.3157, 0, 0.0036], ["Cl", "4i", 0.3819, 0, 0.3588], ["Cl", "8j", 0.106, 0.2127, 0.4203]], "relaxed_in": "r²SCAN", "starting_structure": "a calculated one from the Materials Project"}, "ground_state": {"method": "r²SCAN", "program": "our DFT code", "energy_above_hull_meV_per_atom": 12, "magnetic_order_without_4f_moments": "none"}, "run_times": {"this_property": ["Our DFT code, r²SCAN relaxation in a fixed cell for the elastic constants, 9 runs (32 atoms, 30 k-points): from 15 s (1 step) to 49 s (6 steps) on 16 vCPUs (AMD EPYC), summing to 5.1 min."]}}